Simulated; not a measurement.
{"formula": "Mn3Co4As", "space_group": "I4/mmm", "property": "electric field gradients and quadrupole couplings", "method": {"name": "r²SCAN", "program": "dft", "known_error": "In our tests on 74 crystals, none a known magnet or with a U, 83 quadrupole couplings lay typically 10% from the measured ones, but small ones can be far off, and in four salts with nearly degenerate d orbitals Fe's Mössbauer splittings were mostly 1.6 to 3 times too large."}, "notes": ["The gradients are for atoms at rest. Vzz is the tensor's principal value of largest size. A coupling is the size of eQVzz/h, for the isotope's tabulated quadrupole moment Q (Stone, IAEA, INDC(NDS)-0833, 2021). A site's number counts its element's sites in the structure's order.", "The gradients are those of the magnetic state, whose order, uneven filling of the orbitals or slight distortion can give a site a gradient or an asymmetry that the structure's symmetry forbids. Where it makes a site's atoms differ, the largest is given. An NQR line leaves out the hyperfine field of that order, which would split it.", "The remaining notes are on the crystal's structure and ground state.", "r²SCAN puts the magnetic metals Cr, Fe and Co too low in energy beside many of their compounds, so one that has been made can seem unstable, most of all where that element is among its competing phases.", "r²SCAN can give a metal moments that are too large, or that the real one lacks, and can choose the wrong order.", "r²SCAN's large moments on Mn made several metals' volumes over 5% too large in our tests."], "caution": "Some of these results are doubtful; see the notes after them.", "structure": {"cell": {"a": 4.03, "c": 11.442}, "sites": [["Mn", "2a", 0, 0, 0], ["Mn", "4e", 0, 0, 0.2509], ["Co", "8g", 0, 0.5, 0.1235], ["As", "2b", 0, 0, 0.5]], "relaxed_in": "r²SCAN", "starting_structure": "a guess, made by putting other elements into another crystal's structure, and relaxing or resizing it with learned potentials"}, "values": {"sites": {"Mn1": {"Vzz_1e21_V_per_m2": -5.03, "asymmetry": 0.0, "isotope": "55Mn", "quadrupole_coupling_size_MHz": 40.1, "highest_NQR_line_MHz": 12.0}, "Mn2": {"Vzz_1e21_V_per_m2": 2.46, "asymmetry": 0.0, "isotope": "55Mn", "quadrupole_coupling_size_MHz": 19.6, "highest_NQR_line_MHz": 5.89}, "Co": {"Vzz_1e21_V_per_m2": 1.5, "asymmetry": 1.0, "isotope": "59Co", "quadrupole_coupling_size_MHz": 15.2, "highest_NQR_line_MHz": 2.91}, "As": {"Vzz_1e21_V_per_m2": 0.81, "asymmetry": 0.0, "Vzz_axis": "along c", "isotope": "75As", "quadrupole_coupling_size_MHz": 6.08, "highest_NQR_line_MHz": 3.04}}}, "ground_state": {"method": "r²SCAN", "program": "dft", "energy_above_hull_meV_per_atom": 33, "magnetic_order": "ferromagnetic"}, "notes_on_the_results": {"notes": ["By Löwdin's projections, As's p orbital along the axis of Vzz holds 1.27 electrons, and the two across it 1.30 each on average. These counts move charge from anions to cations, so they compare only between sites with like neighbours, and to about 0.03 electron. In our tests an imbalance of under 0.2 electron followed the gradient poorly.", "At Mn1, Mn2 and Co, a coarser mesh of k-points may change the gradient by up to a quarter, or by 0.04 × 10²¹ V/m² where it is small.", "Where the asymmetry is near 1, Vzz's sign and axis say little."]}, "run_times": {"this_property": ["r²SCAN single point with electric field gradients, 2 runs (8 atoms, spin-polarised): 37 s (2,048 k-points) and 72 s (4,000 k-points) on 16 vCPUs (AMD EPYC).", "r²SCAN single point (8 atoms, 864 k-points, spin-polarised): 66 s on 4 vCPUs (AMD EPYC).", "Together these used 33 vCPU-minutes."]}}